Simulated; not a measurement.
{"formula": "KGeH3", "space_group": "P2_1/m", "property": "point defect", "of": {"defect": "H vacancy", "site_is_one_of": [["H", "2e", 0.7221, 0.25, 0.8363], ["H", "4f", 0.3018, 0.0346, 0.649]]}, "method": {"name": "HSE06 supercell at one k-point, with the atoms held where r²SCAN left them after a search in PBEsol, and corrected for its size", "program": "VASP 6.6.1, with our DFT code for the band gap and the permittivities, and pydefect 0.10.1 for the correction", "known_error": "Seven anion vacancies' levels were 0.5 eV from measured ones on average."}, "notes": ["Charges from +1 to −1 were calculated, in a supercell of 60 atoms whose images lie 10.7 Å apart. There, at one mean-value k-point, away from Γ, VASP relaxed six defect structures with PBEsol, and then, with r²SCAN, the best at each charge that the defect held. A relaxation stops, often at its first step in the second functional, once it is predicted to gain under 4 meV more in the first or 8 meV in the second, and that gain is counted. One that runs out of steps may have up to 50 meV left. The size correction (after Kumagai and Oba) uses a static permittivity of 5.8 to 7.5 by axis.", "The remaining notes are on the crystal's structure and ground state.", "The gap in r²SCAN is typically 20 to 30% too narrow, by our tests."], "caution": "Some of these results are doubtful; see the notes after them.", "values": {"host_band_gap_eV": 3.11, "stable_charges": [1, 0, -1], "transition_levels": [{"charges": "+1/0", "above_valence_band_eV": 0.93, "below_conduction_band_eV": 2.18}, {"charges": "0/-1", "above_valence_band_eV": 2.25, "below_conduction_band_eV": 0.86}]}, "structure": {"cell": {"a": 4.789, "b": 5.369, "c": 6.956, "beta": 110.13}, "sites": [["K", "2e", 0.1412, 0.25, 0.2529], ["Ge", "2e", 0.3817, 0.25, 0.8195], ["H", "2e", 0.7221, 0.25, 0.8363], ["H", "4f", 0.3018, 0.0346, 0.649]], "relaxed_in": "r²SCAN", "starting_structure": "a calculated one, made by putting other elements into a structure from the Materials Project or the Crystallography Open Database and relaxing it with the learned potential PET-OMat"}, "ground_state": {"method": "r²SCAN", "program": "our DFT code", "energy_above_hull_meV_per_atom": 0, "magnetic_order": "none"}, "notes_on_the_results": {"notes": ["From another starting structure this defect rearranged the whole cell, so a lower form exists, its energies are upper limits, and its levels may be wrong.", "VASP then ran HSE06 on three of the defect's structures and on the perfect cell, with the atoms held. Those are the states that were stable in r²SCAN or might become so, and the hybrid hasn't tested any other charge. The valence-band top is the perfect cell's highest level, moved by r²SCAN's step from its k-point to the true top, and the gap of 3.1 eV is HSE06's by our DFT code.", "As the Fermi level rises through the gap, the defect's charge goes from +1 to 0, then −1. (+1/0) lies 0.93 eV above the valence-band top and 2.18 eV below the conduction-band bottom. (0/−1) lies 2.25 eV above the valence-band top and 0.86 eV below the conduction-band bottom.", "Counting from the valence-band top, the study from r²SCAN's energies, in the same gap, has (+1/0) at 0.77 eV; (0/−1) at 2.20 eV.", "At a charge of +1, its nearest Ge (at first 1.59 Å away) moves about 0.75 Å outwards. At a charge of 0, with one unpaired electron and 74% of the atoms' spin on one Ge, its nearest Ge (at first 1.59 Å away) moves about 0.15 Å inwards. At a charge of −1, its nearest Ge (at first 1.59 Å away) moves about 0.3 Å inwards.", "It didn't settle on every site, so a lower one may have been missed.", "HSE06 often makes so wide a gap too narrow, by a few tenths of an eV or, in the widest, by over 2 eV, so levels may lie further from one edge or both than is given, and one just inside the true gap may be missed.", "Another form of this crystal is 3 meV per atom lower, so this one may be unstable to a distortion that this supercell can't hold."]}, "run_times": {"this_property": ["Our DFT code, r²SCAN single point, 2 runs (10 atoms): 7 s (60 k-points) and 13 s (216 k-points) on 4 vCPUs (Intel Xeon).", "Our DFT code, HSE06 single point (10 atoms, 60 k-points): 35 s on 16 vCPUs (Intel Xeon).", "Our DFT code, r²SCAN single point with band energies (10 atoms, 126 k-points, bands at 4 k-points): 11 s on 4 vCPUs (Intel Xeon).", "Our DFT code, r²SCAN DFPT Γ-point phonons, permittivity and Born charges with their ground state (10 atoms, 90 k-points, further k-points of its own for the field's response): 31 s on 16 vCPUs (Intel Xeon).", "pydefect, finite-size charge corrections, 7 runs: 2 s each on 4 vCPUs, summing to 14 s.", "Its runs, timed or not, include those on the perfect crystal, and the semilocal search for the defect's structures."]}}